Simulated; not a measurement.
{"material": "amorphous SiO₂/largely crystalline HfO₂ with an oxide layer of 50% Dy and 50% Hg", "family": "dipole layers between amorphous silica and largely crystalline hafnia", "design": {"dopant": "Hg", "codopant": "Dy", "share": 50}, "added_cations_1e14_per_cm2": {"Dy": 3.63, "Hg": 3.63}, "method": "Learned potentials made this structure. NEP89 quenched the two films, and PET-MAD relaxed them, and then, with every mass set to 25 u, melted the middle of the stack at 5000 K, held it at 3200 K for 4.5 ps, cooled it to 1400 K in 9 ps and then to 100 K, and relaxed it. r²SCAN in our DFT code at 500 eV (PAW, Γ point, dipole correction) then relaxed it for up to 12 steps, towards 0.12 eV/Å. Atoms tagged 0 stayed where the potentials put them, and those tagged 2 moved as one body. The undoped stacks' and crystalline oxides' values were calculated beforehand in our DFT code, with the same PAW files. A threshold shift is the vacuum step of a blank, which is the same stack with a layer of HfO₂, less this stack's. The learned potential is poor for open 4f shells, so it melted Y in place of Dy, and only the DFT relaxation tells the two apart. There Dy is trivalent, with its 4f electrons held in the core, so their levels are left out of the gap.", "check_against_measurements": "This method missed its check: for six elements, differences between mean shifts were 0.32 V off, where 0.25 was allowed and predicting no change gives 0.44. That supports a large change's direction, and not its size. The other quantities are unchecked. Measured with Dy alone, in other stacks: about −0.25 V from a 1 nm cap, of which an unknown share reached the interface (Van Elshocht et al., Journal of Vacuum Science and Technology B 27, 209, 2009). No measured shift was compared for Hg.", "limits": "There is no silicon channel, gate metal or fixed charge, and the layer was put at the interface by hand. The potentials have no explicit long-range electrostatics. PET-MAD's energies favour large dipoles more than r²SCAN's do, so it probably exaggerates differences between layers. The slab's free faces can set its gap. The melt's height is fixed by an assumed volume for each oxide, which the added thickness mostly repeats.", "note": "This is one small glass. Its step scatters from glass to glass by 0.6 to 1.2 V, depending on the layer, so only the mean of many is a prediction. A state's shares are as our DFT code divides it among the atoms, and another division would give other shares.", "caution": "Some of these results are doubtful; see the notes after them.", "zero_of_the_shifts": "The blank only adds HfO₂ to HfO₂, which should shift nothing, yet its vacuum step lies 0.26 ± 0.05 V from that of the stack with no layer, for an unknown cause. So the zero of these shifts is unsure by about that much, and those from the blank were mostly more negative than the measured ones.", "r2SCAN": {"vacuum_step_hafnia_less_silica_eV": -1.747, "slab_gap_eV": 1.183, "highest_filled_state_shares": {"Si": 0.01, "O": 0.87, "Hf": 0.01, "Dy": 0.02, "Hg": 0.09}, "lowest_empty_state_shares": {"Si": 0.0, "O": 0.91, "Hf": 0.02, "Dy": 0.0, "Hg": 0.07}, "threshold_shift_V": 0.131, "largest_force_left_eV_per_angstrom": 2.576, "dopants": {"Dy": {"effective_coordination_number": 5.25, "oxygen_bond_angstrom": 2.26, "share_of_its_oxygens_on_Si": 0.56, "share_of_its_oxygens_on_Hf": 0.44}, "Hg": {"effective_coordination_number": 2.32, "oxygen_bond_angstrom": 2.187, "share_of_its_oxygens_on_Si": 0.33, "share_of_its_oxygens_on_Hf": 0.44}}, "Si_O_Si_bridges": 43, "oxygens_on_one_Si": 10, "O_O_bonds": 0}, "structure_from_the_learned_potentials": {"cell_angstrom": [10.5, 10.5, 29.0], "elements": "Si O Si O O O O O O Si O O O O Si Si O Si O Si O O O O Si O Si Si O O Si O O Si Si Si O O O Si O Si O O O Si Si Si Si O O O O O O O O O O O Si Si O O Si O O Si O O O O Hf O O O O O O O O O O O Hf Hf Hf O Hf O O O O O Hf Hf O O Hf O Hf O O O Hf O O O O Hf Hf O O Hf O O O O Hf Hf O O Hf Hf O O Hf O O Hf O O O Hf Hf O O O Hf O Hf O Hf O O Dy O O Dy Hg O O O Hg Hg O Dy O O Hg O Dy", "tags": "111010101100101011100001100001100000100110101101111001101110001000011100111121222112111212221112212122221211222122212111211211122111122112212222111111111111111111", "positions_angstrom": [[6.317, 9.573, 10.794], [10.401, 0.903, 10.263], [3.653, 9.795, 11.32], [9.895, 1.526, 6.129], [6.112, 2.728, 12.214], [2.95, 8.216, 5.407], [3.865, 8.872, 12.656], [3.954, 6.67, 8.832], [8.555, 1.703, 12.002], [9.986, 0.93, 11.882], [7.539, 0.433, 5.36], [5.524, 9.154, 5.332], [1.406, 7.459, 11.802], [8.316, 4.594, 7.772], [6.322, 8.691, 16.108], [4.426, 3.384, 8.655], [3.393, 2.763, 12.477], [7.249, 4.392, 8.993], [1.93, 2.491, 10.303], [0.412, 2.685, 6.672], [1.203, 8.597, 7.318], [1.874, 0.763, 8.296], [1.94, 2.366, 6.256], [7.401, 5.647, 10.022], [8.265, 5.773, 11.437], [10.326, 4.081, 6.107], [7.068, 9.426, 5.802], [8.041, 10.284, 8.402], [0.317, 2.795, 8.301], [5.72, 8.306, 9.904], [2.168, 1.949, 11.805], [9.375, 7.399, 7.352], [2.1, 6.208, 6.901], [9.219, 7.242, 5.735], [4.06, 9.236, 6.061], [2.875, 1.327, 7.106], [0.7, 1.901, 12.534], [3.12, 4.274, 8.326], [8.546, 5.795, 5.41], [7.607, 2.932, 11.57], [6.675, 9.204, 12.295], [1.636, 7.568, 6.128], [4.86, 9.381, 16.008], [5.764, 4.244, 8.301], [7.525, 3.08, 9.939], [4.721, 3.531, 11.82], [8.265, 1.59, 6.237], [4.322, 8.21, 9.069], [0.606, 6.902, 10.556], [4.54, 3.194, 10.242], [7.561, 10.17, 9.927], [0.289, 7.352, 5.202], [3.415, 0.221, 6.062], [9.813, 6.055, 11.054], [3.211, 8.928, 10.019], [9.588, 9.929, 8.066], [8.238, 4.3, 12.142], [5.022, 0.084, 10.889], [6.355, 8.379, 17.743], [7.849, 1.303, 7.816], [10.303, 8.498, 8.116], [2.657, 5.803, 8.376], [1.496, 6.006, 9.493], [7.112, 9.356, 7.434], [8.732, 4.411, 6.228], [4.313, 8.902, 7.613], [8.168, 8.371, 5.201], [0.946, 1.686, 9.297], [2.526, 0.356, 11.746], [10.489, 8.119, 9.65], [4.19, 2.051, 7.752], [7.878, 3.098, 5.736], [7.913, 9.932, 18.267], [9.592, 0.689, 18.137], [9.674, 8.694, 18.058], [3.01, 6.101, 17.903], [0.817, 4.223, 23.798], [2.378, 0.796, 18.107], [4.318, 4.223, 23.798], [0.818, 9.472, 23.799], [9.57, 1.814, 21.789], [0.787, 0.624, 20.176], [9.487, 3.5, 18.151], [7.818, 9.471, 23.798], [6.062, 1.927, 19.642], [4.437, 4.61, 18.406], [6.077, 7.297, 19.625], [4.319, 9.472, 23.799], [2.626, 7.306, 19.522], [6.069, 9.789, 21.979], [6.067, 1.816, 21.789], [9.569, 9.788, 21.978], [7.8, 8.476, 19.793], [2.335, 8.675, 18.022], [2.684, 5.361, 15.795], [2.567, 8.321, 23.37], [4.315, 7.032, 23.736], [2.178, 3.684, 14.922], [9.569, 3.072, 23.371], [2.507, 3.603, 18.158], [4.319, 5.657, 22.268], [7.82, 4.222, 23.799], [7.821, 7.03, 23.739], [4.32, 1.782, 23.746], [9.552, 7.371, 19.67], [2.568, 4.541, 21.98], [0.779, 3.112, 19.928], [4.495, 4.555, 16.299], [9.569, 4.536, 21.976], [6.069, 3.071, 23.372], [9.569, 8.321, 23.37], [7.86, 0.626, 20.1], [0.818, 7.03, 23.743], [4.32, 0.41, 22.273], [2.563, 7.067, 21.785], [6.187, 0.569, 18.142], [0.819, 1.781, 23.745], [0.843, 5.36, 16.563], [0.718, 4.575, 18.394], [0.812, 9.903, 18.551], [2.57, 1.819, 21.791], [4.376, 8.387, 19.668], [9.546, 2.027, 19.675], [2.568, 3.073, 23.374], [7.809, 3.152, 20.066], [0.812, 8.431, 19.997], [2.57, 2.09, 19.645], [6.07, 4.539, 21.981], [6.069, 7.065, 21.787], [7.762, 4.563, 18.642], [7.856, 5.915, 20.195], [3.095, 6.786, 14.476], [9.255, 6.053, 18.094], [7.82, 0.407, 22.272], [0.818, 5.658, 22.269], [1.969, 10.248, 14.914], [6.144, 5.839, 18.27], [7.818, 1.78, 23.741], [0.82, 0.409, 22.272], [0.828, 5.911, 19.937], [7.821, 5.656, 22.27], [9.572, 7.064, 21.787], [6.068, 8.322, 23.369], [2.57, 9.793, 21.982], [6.472, 7.619, 14.895], [8.339, 8.675, 13.633], [4.311, 5.889, 20.135], [7.619, 6.824, 12.464], [1.668, 8.39, 13.699], [4.34, 0.285, 14.359], [4.35, 3.147, 19.833], [6.194, 3.341, 18.114], [4.824, 5.047, 12.319], [4.737, 2.692, 15.296], [9.688, 6.962, 16.238], [7.686, 9.598, 16.018], [4.194, 9.937, 18.098], [9.865, 10.024, 12.634], [10.159, 7.774, 14.466], [1.77, 1.735, 15.095], [4.296, 0.684, 20.107], [5.184, 7.026, 13.174]]}, "structure_after_r2SCAN": {"cell_angstrom": [10.5, 10.5, 29.0], "elements": "Si O Si O O O O O O Si O O O O Si Si O Si O Si O O O O Si O Si Si O O Si O O Si Si Si O O O Si O Si O O O Si Si Si Si O O O O O O O O O O O Si Si O O Si O O Si O O O O Hf O O O O O O O O O O O Hf Hf Hf O Hf O O O O O Hf Hf O O Hf O Hf O O O Hf O O O O Hf Hf O O Hf O O O O Hf Hf O O Hf Hf O O Hf O O Hf O O O Hf Hf O O O Hf O Hf O Hf O O Dy O O Dy Hg O O O Hg Hg O Dy O O Hg O Dy", "tags": "111010101100101011100001100001100000100110101101111001101110001000011100111121222112111212221112212122221211222122212111211211122111122112212222111111111111111111", "positions_angstrom": [[6.316, 9.585, 10.794], [10.412, 0.92, 10.26], [3.651, 9.789, 11.277], [9.895, 1.526, 6.129], [6.149, 2.7, 12.216], [2.95, 8.216, 5.407], [3.977, 8.802, 12.542], [3.954, 6.67, 8.832], [8.605, 1.783, 12.006], [10.01, 0.974, 11.867], [7.539, 0.433, 5.36], [5.524, 9.154, 5.332], [1.447, 7.474, 11.762], [8.316, 4.594, 7.772], [6.505, 8.084, 15.711], [4.426, 3.384, 8.655], [3.424, 2.77, 12.499], [7.248, 4.373, 8.955], [1.957, 2.471, 10.319], [0.412, 2.685, 6.672], [1.203, 8.597, 7.318], [1.874, 0.763, 8.296], [1.94, 2.366, 6.256], [7.421, 5.656, 9.929], [8.338, 5.775, 11.281], [10.326, 4.081, 6.107], [7.068, 9.426, 5.802], [8.041, 10.284, 8.402], [0.317, 2.795, 8.301], [5.684, 8.288, 9.972], [2.19, 1.937, 11.82], [9.375, 7.399, 7.352], [2.1, 6.208, 6.901], [9.219, 7.242, 5.735], [4.06, 9.236, 6.061], [2.875, 1.327, 7.106], [0.732, 1.895, 12.549], [3.12, 4.274, 8.326], [8.546, 5.795, 5.41], [7.625, 2.967, 11.553], [6.685, 9.272, 12.341], [1.636, 7.568, 6.128], [5.048, 8.744, 15.485], [5.764, 4.244, 8.301], [7.528, 3.088, 9.931], [4.755, 3.46, 11.76], [8.265, 1.59, 6.237], [4.308, 8.21, 9.055], [0.647, 6.901, 10.526], [4.564, 3.045, 10.215], [7.566, 10.152, 9.94], [0.289, 7.352, 5.202], [3.415, 0.221, 6.062], [9.906, 5.952, 10.988], [3.194, 8.976, 9.963], [9.588, 9.929, 8.066], [8.19, 4.372, 12.113], [5.032, 0.098, 10.883], [6.567, 7.787, 17.322], [7.849, 1.303, 7.816], [10.303, 8.498, 8.116], [2.657, 5.803, 8.376], [1.518, 5.996, 9.489], [7.112, 9.356, 7.434], [8.732, 4.411, 6.228], [4.313, 8.902, 7.613], [8.168, 8.371, 5.201], [0.963, 1.696, 9.292], [2.572, 0.345, 11.809], [10.48, 8.111, 9.653], [4.19, 2.051, 7.752], [7.878, 3.098, 5.736], [8.102, 9.329, 17.839], [9.777, 0.082, 17.622], [9.846, 8.083, 17.594], [3.026, 5.524, 17.395], [1.014, 3.59, 23.286], [2.566, 0.218, 17.642], [4.515, 3.59, 23.286], [1.014, 8.839, 23.286], [9.766, 1.181, 21.277], [0.962, 0.036, 19.659], [9.678, 2.856, 17.662], [8.015, 8.838, 23.286], [6.238, 1.3, 19.135], [4.618, 4.018, 17.939], [6.264, 6.704, 19.153], [4.516, 8.838, 23.286], [2.798, 6.754, 19.098], [6.266, 9.156, 21.466], [6.263, 1.183, 21.277], [9.766, 9.155, 21.466], [8.003, 7.861, 19.353], [2.489, 8.056, 17.507], [3.037, 5.013, 15.422], [2.764, 7.688, 22.857], [4.512, 6.398, 23.224], [2.093, 3.272, 14.717], [9.766, 2.439, 22.859], [2.728, 3.008, 17.7], [4.516, 5.024, 21.756], [8.017, 3.589, 23.287], [8.018, 6.397, 23.227], [4.516, 1.149, 23.233], [9.757, 6.773, 19.209], [2.765, 3.908, 21.468], [0.965, 2.517, 19.413], [4.67, 4.064, 15.801], [9.766, 3.903, 21.464], [6.266, 2.438, 22.86], [9.766, 7.688, 22.858], [8.056, 0.021, 19.585], [1.015, 6.397, 23.23], [4.517, -0.224, 21.761], [2.759, 6.434, 21.273], [6.377, -0.033, 17.636], [1.016, 1.148, 23.232], [0.907, 4.191, 15.688], [0.907, 3.913, 17.964], [0.995, 9.32, 18.036], [2.767, 1.186, 21.278], [4.56, 7.8, 19.14], [9.725, 1.396, 19.179], [2.765, 2.44, 22.861], [7.954, 2.546, 19.511], [1.01, 7.854, 19.521], [2.797, 1.478, 19.171], [6.266, 3.906, 21.468], [6.266, 6.432, 21.274], [7.963, 3.939, 18.109], [8.116, 5.287, 19.637], [3.332, 6.52, 14.232], [9.638, 5.382, 17.575], [8.017, -0.226, 21.759], [1.015, 5.025, 21.757], [2.115, 9.888, 15.074], [6.336, 5.23, 17.793], [8.015, 1.147, 23.228], [1.017, -0.224, 21.76], [1.036, 5.313, 19.416], [8.018, 5.023, 21.757], [9.768, 6.431, 21.275], [6.265, 7.689, 22.856], [2.766, 9.16, 21.469], [6.756, 6.975, 14.573], [8.6, 8.54, 13.477], [4.456, 5.306, 19.588], [7.713, 6.957, 12.147], [1.989, 8.202, 13.662], [5.224, -0.017, 13.857], [4.593, 2.568, 19.338], [6.357, 2.731, 17.497], [4.884, 5.003, 12.12], [5.495, 2.103, 15.221], [10.045, 6.363, 15.794], [7.828, 9.085, 15.588], [4.359, 9.35, 17.562], [9.845, 10.065, 12.592], [10.416, 7.567, 14.28], [2.023, 1.308, 15.053], [4.485, 0.086, 19.566], [5.381, 6.926, 12.863]]}, "notes_on_the_results": {"known_limit": "Where our DFT code holds a lanthanide's 4f shell in the core, it uses pslibrary's PAW files with an added f projector. That projector was set by agreement with VASP, so a repeat in VASP isn't wholly independent. "}, "run_times": ["melt and quench of 2 cells with the learned potential PET-MAD, 64 runs (162 atoms): 2,277 to 5,205 s each on 4 vCPUs (AMD EPYC, Intel Xeon).", "r²SCAN relaxation in our DFT code, 122 runs (162 atoms): 187 to 1,549 s each on 16 vCPUs (AMD EPYC, Intel Xeon).", "HSE06 single point in our DFT code, 3 runs (162 atoms): 560 to 1,473 s each on 16 vCPUs (AMD EPYC, Intel Xeon)."]}